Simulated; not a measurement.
{"material": "Y(0001) on CaF₂(110) (fluorite structure)", "family": "metal films on oxides and halides", "design": {"metal": "Y(0001)", "substrate": "CaF2(110)"}, "interface": "Y(0001) on CaF₂(110) (fluorite structure)", "metal_structure": "hcp", "model": "A clean film on a clean face, at 0 K. It is strained to a common cell with at least six of its atoms to a layer, and never to a smaller one or a multiple of that, even where the two lattices match, so it usually meets the face at many different sites. The work of adhesion is the work to part them, or twice the metal's surface energy if that is less. The contact angle follows from it by the Young–Dupré equation.", "method": "r²SCAN+rVV10 with PAW at 450 eV, in the DFT code. The learned potential PET-MAD searched for the face's reconstruction and the film's placing, and DFT relaxed the lowest that it found, with the ceramic's lower half held and the film's outer layers rigid. There is no dipole correction. Each material's crystal and surface energy, and an insulator's band edges, were calculated once beforehand, and aren't among this design's timed runs.", "check_against_measurements": {"summary": "The work of adhesion was compared with published wetting, mostly read at second hand (Harding 1970, Ogino 1973, Li 1992, Gladkikh 2015, and others). Nearly all is of liquid drops, whose works were divided by 0.78, the median ratio of the liquids' measured tensions to the calculated surface energies. On 46 pairs, changes were 0.73 J/m² off, against 0.84 for predicting none, but changes of substrate alone were no better than predicting none, and Fe, Co and Ni on silica came out about 1 J/m² too low. So the least change is supported only for a change of metal. A single contact angle, fitted to all pairs, does better, at 0.60. Pairs that reacted in the laboratory were left out, though some are allowed here, such as Ti on MgO. The angle was not scored, and the height and the barrier are unchecked. Three pairs that were found later, on Y₂O₃ and BaTiO₃, were missed by 0.4 to 0.6 J/m², and leave those figures nearly as they are. Only 16 of the listed crystals were compared, so the rest are unchecked, as are films of Sb, Bi and compounds.", "properties": {"work of adhesion": {"bar": "missed, with an error in a change of 0.73 J/m² where at most 0.45 was allowed, and 73% of signs right where 80% were needed", "least_change_taken_as_resolved": "0.8 J/m²"}}, "failed": {"a work of adhesion's change between two substrates": "an error in a change of 0.68 J/m², against a bar of 0.45 and 0.60 for predicting no change"}}, "work_of_adhesion_J_per_m2": 0.85, "work_to_part_J_per_m2": 0.85, "work_to_part_before_sides_relax_J_per_m2": 1.43, "work_to_part_by_PET_MAD_J_per_m2": 0.82, "given_back_as_sides_relax_J_per_m2": {"film": 0.4, "ceramic": 0.18}, "contact_angle_degrees": 107, "metal_surface_energy_J_per_m2": 1.21, "ceramic_surface_energy_mean_of_both_faces_J_per_m2": 0.86, "first_layer_above_highest_ceramic_atom_angstrom": 2.55, "first_layer_to_nearest_ceramic_atom": {"Y–F": {"least_angstrom": 2.3, "mean_angstrom": 3.12, "film_atoms": 11, "film_atoms_near_the_least": 6, "near_means_within_angstrom": 0.35}, "Y–Ca": {"least_angstrom": 3.5, "mean_angstrom": 3.66, "film_atoms": 11, "film_atoms_near_the_least": 10, "near_means_within_angstrom": 0.35}}, "in_the_top_angstrom_of_a_cell_of_the_bare_face": "2 F and 1 Ca", "area_angstrom2": 124.5, "film_principal_strains": [0.018, -0.0453], "angle_as_laid_between_film_shortest_in_plane_bond_and_face_shortest_repeat_degrees": 8.0, "k_mesh": [3, 2, 1], "electron_barrier_with_HSE06_edges_eV": 2.3, "ceramic_HSE06_gap_on_its_mesh_eV": 9.53, "barrier_range_over_the_middle_atoms_eV": 0.45, "barrier_definition": "The bulk's HSE06 conduction edge, lined up on the electrostatic potential at the slab's middle atoms, less the slab's r²SCAN+rVV10 Fermi level. The range is the span of those atoms' line-ups. That span is between single sites of a thin, relaxed slab, and isn't the mean's error. In 173 test designs the innermost atoms alone moved the mean by at most about 0.25 eV.", "bulk_HSE06_and_r2SCAN_edges_seconds_on_16_CPUs": 4, "structure_relaxed_by_PET_MAD": {"cell_angstrom": [[7.66, 5.416, 0.0], [-7.66, 10.832, 0.0], [0.0, 0.0, 30.389]], "elements": ["F", "F", "F", "F", "F", "F", "F", "F", "F", "F", "F", "F", "Ca", "Ca", "Ca", "Ca", "Ca", "Ca", "F", "F", "F", "F", "F", "F", "F", "F", "F", "F", "F", "F", "Ca", "Ca", "Ca", "Ca", "Ca", "Ca", "F", "F", "F", "F", "F", "F", "F", "F", "F", "F", "F", "F", "Ca", "Ca", "Ca", "Ca", "Ca", "Ca", "F", "F", "F", "F", "F", "F", "F", "F", "F", "F", "F", "F", "Ca", "Ca", "Ca", "Ca", "Ca", "Ca", "F", "F", "F", "F", "F", "F", "F", "F", "F", "F", "F", "F", "Ca", "Ca", "Ca", "Ca", "Ca", "Ca", "Y", "Y", "Y", "Y", "Y", "Y", "Y", "Y", "Y", "Y", "Y", "Y", "Y", "Y", "Y", "Y", "Y", "Y", "Y", "Y", "Y", "Y", "Y", "Y", "Y", "Y", "Y", "Y", "Y", "Y", "Y", "Y", "Y", "Y", "Y", "Y", "Y", "Y", "Y", "Y", "Y", "Y", "Y", "Y"], "positions_angstrom": [[-1.915, 9.543, 5.501], [5.745, 4.127, 5.501], [1.915, 4.127, 5.501], [1.915, 9.543, 5.501], [-5.745, 9.543, 5.501], [-1.915, 4.127, 5.501], [-1.915, 6.711, 5.5], [-1.915, 12.127, 5.5], [-5.745, 12.127, 5.5], [1.915, 6.711, 5.5], [1.915, 12.127, 5.5], [5.744, 6.711, 5.5], [-3.83, 5.419, 5.657], [-3.83, 10.835, 5.657], [-0.0, 0.002, 5.657], [-0.0, 5.419, 5.657], [-0.0, 10.835, 5.657], [3.83, 5.419, 5.657], [-3.83, 6.778, 7.443], [-3.83, 12.195, 7.443], [-0.0, 1.362, 7.443], [-0.0, 6.778, 7.443], [-0.0, 12.195, 7.443], [3.83, 6.778, 7.443], [-3.83, 9.474, 7.443], [3.83, 4.058, 7.443], [-0.0, 4.058, 7.443], [-0.0, 9.474, 7.443], [-0.0, 14.891, 7.443], [3.83, 9.474, 7.443], [-1.915, 8.126, 7.361], [-1.915, 13.542, 7.361], [1.915, 2.71, 7.361], [1.915, 8.126, 7.361], [-5.745, 8.126, 7.361], [-1.915, 2.71, 7.361], [-1.915, 9.478, 9.341], [5.745, 4.062, 9.341], [1.915, 4.062, 9.341], [1.915, 9.478, 9.341], [-5.745, 9.478, 9.341], [-1.915, 4.062, 9.341], [-1.915, 6.77, 9.341], [-1.915, 12.186, 9.341], [1.915, 1.354, 9.341], [1.915, 6.77, 9.341], [1.915, 12.186, 9.341], [5.745, 6.77, 9.341], [-3.83, 5.416, 9.342], [-3.83, 10.832, 9.342], [0.0, 0.0, 9.342], [-0.0, 5.416, 9.342], [-0.0, 10.832, 9.342], [3.83, 5.416, 9.342], [-3.839, 6.754, 11.451], [-3.792, 12.168, 11.345], [0.005, 1.348, 11.313], [-0.077, 6.756, 11.465], [0.004, 12.155, 11.438], [3.842, 6.747, 11.364], [-3.843, 9.44, 11.203], [3.788, 4.04, 11.291], [0.017, 4.062, 11.362], [0.05, 9.44, 11.279], [0.001, 14.86, 11.216], [3.831, 9.444, 11.317], [-1.928, 8.16, 11.172], [-1.915, 13.564, 11.212], [1.921, 2.702, 11.208], [1.918, 8.086, 11.217], [-5.759, 8.149, 11.19], [-1.9, 2.696, 11.217], [-1.956, 9.429, 13.088], [5.776, 4.093, 13.118], [1.952, 3.947, 13.393], [1.942, 9.325, 13.337], [-5.742, 9.471, 13.105], [-1.889, 3.967, 13.35], [-2.118, 6.521, 13.952], [-1.942, 12.127, 13.609], [-5.72, 12.18, 13.321], [1.955, 6.74, 13.442], [1.83, 11.972, 13.775], [5.808, 6.799, 13.398], [-3.884, 5.29, 13.19], [-3.837, 10.718, 13.091], [0.016, -0.074, 13.081], [0.028, 5.353, 13.286], [-0.082, 10.677, 13.194], [3.872, 5.334, 13.188], [5.192, 11.781, 16.187], [2.302, 8.122, 15.379], [8.302, 10.754, 16.861], [3.562, 15.147, 16.597], [1.549, 12.188, 16.036], [7.109, 14.746, 16.696], [1.978, 18.685, 15.358], [0.041, 15.586, 16.626], [5.617, 18.061, 15.849], [-1.752, 18.892, 15.384], [-3.514, 15.861, 16.734], [5.044, 13.768, 19.201], [2.849, 10.762, 18.917], [8.546, 13.223, 19.21], [3.579, 17.363, 18.976], [1.603, 14.271, 19.173], [-0.586, 11.437, 19.117], [2.272, 20.652, 19.393], [0.112, 17.909, 18.904], [-1.86, 14.783, 19.253], [6.31, 10.332, 19.3], [-3.355, 18.233, 18.974], [4.838, 11.738, 22.046], [2.749, 8.784, 22.046], [8.319, 11.245, 22.046], [3.445, 15.184, 22.046], [1.356, 12.23, 22.046], [6.927, 14.692, 22.046], [2.052, 18.631, 22.046], [-0.036, 15.677, 22.046], [5.534, 18.139, 22.046], [-1.429, 19.123, 22.046], [-3.518, 16.169, 22.046], [5.07, 13.871, 24.889], [2.981, 10.917, 24.889], [8.552, 13.379, 24.889], [3.677, 17.318, 24.889], [1.588, 14.364, 24.889], [-0.501, 11.41, 24.889], [2.284, 20.765, 24.889], [0.196, 17.81, 24.889], [-1.894, 14.856, 24.889], [6.462, 10.425, 24.889], [-3.286, 18.303, 24.889]]}, "structure_relaxed_by_DFT": {"cell_angstrom": [[7.66, 5.416, 0.0], [-7.66, 10.832, 0.0], [0.0, 0.0, 30.389]], "elements": ["F", "F", "F", "F", "F", "F", "F", "F", "F", "F", "F", "F", "Ca", "Ca", "Ca", "Ca", "Ca", "Ca", "F", "F", "F", "F", "F", "F", "F", "F", "F", "F", "F", "F", "Ca", "Ca", "Ca", "Ca", "Ca", "Ca", "F", "F", "F", "F", "F", "F", "F", "F", "F", "F", "F", "F", "Ca", "Ca", "Ca", "Ca", "Ca", "Ca", "F", "F", "F", "F", "F", "F", "F", "F", "F", "F", "F", "F", "Ca", "Ca", "Ca", "Ca", "Ca", "Ca", "F", "F", "F", "F", "F", "F", "F", "F", "F", "F", "F", "F", "Ca", "Ca", "Ca", "Ca", "Ca", "Ca", "Y", "Y", "Y", "Y", "Y", "Y", "Y", "Y", "Y", "Y", "Y", "Y", "Y", "Y", "Y", "Y", "Y", "Y", "Y", "Y", "Y", "Y", "Y", "Y", "Y", "Y", "Y", "Y", "Y", "Y", "Y", "Y", "Y", "Y", "Y", "Y", "Y", "Y", "Y", "Y", "Y", "Y", "Y", "Y"], "positions_angstrom": [[-1.915, 9.543, 5.501], [5.745, 4.127, 5.501], [1.915, 4.127, 5.501], [1.915, 9.543, 5.501], [-5.745, 9.543, 5.501], [-1.915, 4.127, 5.501], [-1.915, 6.711, 5.5], [-1.915, 12.127, 5.5], [-5.745, 12.127, 5.5], [1.915, 6.711, 5.5], [1.915, 12.127, 5.5], [5.744, 6.711, 5.5], [-3.83, 5.419, 5.657], [-3.83, 10.835, 5.657], [-0.0, 0.002, 5.657], [-0.0, 5.419, 5.657], [-0.0, 10.835, 5.657], [3.83, 5.419, 5.657], [-3.83, 6.778, 7.443], [-3.83, 12.195, 7.443], [-0.0, 1.362, 7.443], [-0.0, 6.778, 7.443], [-0.0, 12.195, 7.443], [3.83, 6.778, 7.443], [-3.83, 9.474, 7.443], [3.83, 4.058, 7.443], [-0.0, 4.058, 7.443], [-0.0, 9.474, 7.443], [-0.0, 14.891, 7.443], [3.83, 9.474, 7.443], [-1.915, 8.126, 7.361], [-1.915, 13.542, 7.361], [1.915, 2.71, 7.361], [1.915, 8.126, 7.361], [-5.745, 8.126, 7.361], [-1.915, 2.71, 7.361], [-1.915, 9.478, 9.341], [5.745, 4.062, 9.341], [1.915, 4.062, 9.341], [1.915, 9.478, 9.341], [-5.745, 9.478, 9.341], [-1.915, 4.062, 9.341], [-1.915, 6.77, 9.341], [-1.915, 12.186, 9.341], [1.915, 1.354, 9.341], [1.915, 6.77, 9.341], [1.915, 12.186, 9.341], [5.745, 6.77, 9.341], [-3.83, 5.416, 9.342], [-3.83, 10.832, 9.342], [0.0, 0.0, 9.342], [0.0, 5.416, 9.342], [0.0, 10.832, 9.342], [3.83, 5.416, 9.342], [-3.836, 6.729, 11.303], [-3.82, 12.16, 11.279], [0.003, 1.333, 11.282], [-0.021, 6.744, 11.318], [-0.018, 12.14, 11.304], [3.868, 6.751, 11.287], [-3.844, 9.41, 11.157], [3.766, 4.041, 11.223], [-0.006, 4.058, 11.29], [0.077, 9.424, 11.22], [0.003, 14.844, 11.175], [3.839, 9.448, 11.257], [-1.923, 8.119, 11.256], [-1.924, 13.547, 11.267], [1.914, 2.693, 11.254], [1.93, 8.089, 11.232], [-5.765, 8.121, 11.263], [-1.892, 2.688, 11.275], [-1.934, 9.6, 12.904], [5.749, 4.215, 12.934], [1.929, 3.99, 13.227], [1.968, 9.389, 13.246], [-5.739, 9.565, 12.978], [-1.933, 4.034, 13.281], [-2.005, 6.691, 13.442], [-1.936, 12.288, 13.38], [-5.71, 12.251, 13.273], [1.977, 6.815, 13.232], [1.865, 12.14, 13.36], [5.82, 6.898, 13.346], [-3.869, 5.37, 13.1], [-3.843, 10.749, 13.073], [0.011, -0.08, 13.112], [0.057, 5.414, 13.199], [-0.068, 10.742, 13.106], [3.863, 5.363, 13.149], [5.48, 12.309, 15.772], [2.224, 8.115, 15.195], [8.297, 10.909, 16.766], [3.787, 15.322, 16.558], [1.665, 12.682, 15.629], [7.302, 15.102, 16.629], [2.009, 18.852, 15.245], [0.179, 15.851, 16.636], [5.75, 18.319, 15.609], [-1.734, 19.042, 15.287], [-3.483, 15.948, 16.624], [5.102, 13.843, 19.063], [2.862, 10.893, 18.375], [8.554, 13.363, 19.1], [3.523, 17.574, 18.75], [1.637, 14.352, 19.054], [-0.614, 11.669, 19.012], [2.231, 20.751, 19.284], [0.034, 18.144, 18.821], [-1.884, 14.916, 19.18], [6.228, 10.485, 19.146], [-3.438, 18.34, 18.745], [4.827, 11.88, 21.872], [2.738, 8.926, 21.872], [8.309, 11.388, 21.872], [3.435, 15.326, 21.872], [1.346, 12.372, 21.872], [6.916, 14.834, 21.872], [2.042, 18.773, 21.872], [-0.047, 15.819, 21.872], [5.524, 18.281, 21.872], [-1.44, 19.266, 21.872], [-3.529, 16.311, 21.872], [5.059, 14.014, 24.714], [2.97, 11.059, 24.714], [8.541, 13.521, 24.714], [3.667, 17.46, 24.714], [1.578, 14.506, 24.714], [-0.511, 11.552, 24.714], [2.274, 20.907, 24.714], [0.185, 17.953, 24.714], [-1.904, 14.998, 24.714], [6.452, 10.567, 24.714], [-3.297, 18.445, 24.714]]}, "notes_on_the_results": {"warnings": ["The ceramic's top, from which the height is taken, is at its highest F, and 0.26 Å above the bare face's. Of the atoms in its outer 1 Å, 5 of 12 F have risen by 0.10 to 0.26 Å, 2 of 6 Ca have risen by 0.12 to 0.17 Å and 3 of 12 F have sunk by 0.20 to 0.28 Å. The rest have kept their heights within 0.1 Å."]}, "run_times": ["search of a film's placings with PET-MAD (134 atoms): 102 s on 16 vCPUs (Intel Xeon).", "r²SCAN+rVV10 relaxation of a slab, 5 runs (44 to 134 atoms): 22 to 2,153 s each on 16 vCPUs (AMD EPYC, Intel Xeon).", "r²SCAN+rVV10 levels of a slab (134 atoms): 94 s on 16 vCPUs (AMD EPYC)."]}